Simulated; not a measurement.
{"formula": "Sc2AgGa3", "space_group": "Fmmm", "property": "Bader charges", "method": {"name": "r²SCAN, with Bader's analysis of the density", "program": "our DFT code", "known_error": "In our tests on over 100 crystals, our DFT code's and VASP's mean charges of an element differed by 0.01 e in the median, and by about 0.3 e at most, in perchlorates, where our DFT code's match a calculation with all the electrons."}, "notes": ["A Bader charge is not an oxidation state: in a salt it's usually smaller, and in an alloy it also counts how the atoms share the space.", "Our own script averages the atoms' charges, and gives any maximum of the density on a bond between two like atoms of a non-metal or metalloid to those atoms.", "Electrons between the atoms, as in an electride, count as an atom's unless the density has a maximum there."], "caution": "The crystal's structure or ground state is in some doubt; see the notes after the results.", "values": {"mean_charges_e": {"Sc": 1.48, "Ag": -0.97, "Ga": -0.66}, "mean_basin_volumes_Å3": {"Sc": 12.1, "Ag": 22.5, "Ga": 20.6}}, "structure": {"cell": {"a": 6.559, "b": 8.734, "c": 15.14}, "sites": [["Sc", "8f", 0.25, 0.25, 0.25], ["Sc", "8g", 0.2476, 0, 0], ["Ag", "8i", 0, 0, 0.1673], ["Ga", "8i", 0, 0, 0.3355], ["Ga", "16m", 0, 0.248, 0.4175]], "relaxed_in": "r²SCAN", "starting_structure": "a calculated one from the Alexandria database"}, "ground_state": {"method": "r²SCAN", "program": "our DFT code", "energy_above_hull_meV_per_atom": 12, "magnetic_order": "antiferromagnetic", "kind_of_order_is_decided_in_this_method": false}, "notes_on_the_results": {"notes": ["The remaining notes are on the crystal's structure and ground state.", "The crystal lies 12 meV per atom above another structure of this formula, one built by analogy with a form of Y₂AgGa₃, in space group P3m1.", "The magnetic order is undecided, since the lowest states are too close to rank with confidence. DFT often gives a metal weak moments that the real one lacks, so this one's may not be real."]}, "run_times": {"this_property": ["Our DFT code, r²SCAN single point with Bader charges (24 atoms, 252 k-points, spin-polarised): 92 s on 16 vCPUs (Intel Xeon)."]}}